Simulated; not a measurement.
{"title": "A matched pair for the selective deposition of Mo: Mo(PhEt)₂, with no inhibitor, on Mo(110) and on InGaZnO₄", "precursor": "Mo(PhEt)₂ [bis(ethylbenzene)molybdenum]", "co-reactant": "H₂ [hydrogen]", "series": ["Selective deposition: each precursor, with no inhibitor, on two surfaces. The first is bare Mo(110), and the second is amorphous InGaZnO₄ with 6.9 OH per nm²", "Selective deposition: Mo(PhEt)₂ [bis(ethylbenzene)molybdenum], with no inhibitor, on two surfaces. The first is bare Mo(110), and the second is each member in turn"], "method": "Plane-wave PAW DFT, on periodic slabs. Learned potentials quenched any glass and proposed the poses and paths, and r²SCAN+rVV10 refined the lowest, so it gives the structures, bond lengths and charges. The other functionals' energies are single points on those structures, with hybrids only where the slab has a gap. A lower pose or path may exist, and only a few sorts of first reaction were searched.", "known_errors": "Such calculations failed our test of whether they predict a measured selectivity. A kinetic rule, which we fixed beforehand, turned their energies into a call of growth on one surface, on the other, or with no selectivity. It was right for 22 of 50 published cases (44%), where always saying “no selectivity” is right for 25. Of the 25 selective cases it got 6 and had 3 backwards, and it called 9 of the other 25 selective. Where all the functionals agreed it was right for 19 of 38. On 24 further cases it got 11, as does that same guess. This tests the slabs, the energies and that rule together, and says nothing of any one energy's accuracy. The simpler comparisons of rates that are given here weren't tested themselves, and neither they nor the methods' agreement should be read as a forecast of whether or where a film grows. Each surface is one small, ideal patch, which is taken to stay as it is. A rate is that of the most reactive site that was found, however scarce, so a face with few such sites can seem as reactive as one with many. Steps, grain boundaries, dirt, later reactions, the precursor's decomposition in the gas and the growth of nuclei are left out, so a ratio of first steps' rates isn't a film's selectivity. This method's transition states missed our check against measurements: r²SCAN+rVV10 put 18 of 19, mostly of small molecules on silicon and metals, lower against the gas than experiments do, and was off by 0.38 eV on average (76% of their mean size, or 3.7 decades in a rate at 250 °C), and rev-vdW-DF2 by 0.30 eV (59%). A second check judged r²SCAN+rVV10's mean errors by pass marks that we fixed beforehand. Its measurements are mostly of small molecules, and its desorptions mostly of weakly bound ones, near 200 K. The 55 free-energy barriers to desorption from metals were 22% off, mostly too high, which passes, but is no better than guessing one value for all (rev-vdW-DF2 was 30% off, mostly too low, and misses). Without Au and Ag r²SCAN+rVV10's error is 32%, which would miss. The 31 on bare oxides and graphite were 18% off, which passes (rev-vdW-DF2 was 29% off, and misses). The 20 prefactors of desorption were 1.5 decades off, mostly too high, which only just passes, but is no better than guessing one value for all. The 16 free-energy barriers to a first reaction on metals were 26% off, mostly too low, which misses (rev-vdW-DF2 was 26% off, mostly too low, and misses). The 14 free-energy barriers to a layer's decomposition on metals were 51% off, mostly too high, which misses, and is no better than guessing one value for all (rev-vdW-DF2 was 50% off, and misses). The worst was four times too high, in a perfect layer that left its fragments no free site, and 3 more layers gave no value. The 10 chances that a precursor reacts at a collision were 4.2 decades off, too high in 8, which misses, and is no better than guessing one value for all (rev-vdW-DF2 was 4.0 decades off, too high in 8, and misses). About half of those references are our estimates from the dose that saturates a face, whereas the calculation is for its best site. The 12 chances that H₂ or CH₄ reacts at a collision with a metal were 1.6 decades off, too high in 12, which passes (rev-vdW-DF2 was 1.0 decades off, too high in 10, and passes). The 43 full layers' densities were 27% off, which misses. On metals the outcome was right for 42 of 43 molecules that react on heating, and 18 of 27 that leave whole, which misses. Another 5 of its slowest cases hadn't ended. No rate was checked for a precursor of Mo, Ru or Hf, on a native oxide, or for any precursor on a layer. The InGaZnO₄ slab isn't in its lowest form. The values here count from the slab as it was prepared, unless they say otherwise.", "definitions": "Energies are electronic ones, in eV, with no zero-point term. A binding energy, a top and a reaction energy count from the surface and the molecule apart, and are negative where they lie lower. A reaction's top is its highest saddle, or what stands in for one, and its products may lie higher still. Its barrier is that top above the whole molecule's bound state, as it's given. No barrier was searched between that state and the gas or a path's start, so the desorption barrier is taken as the binding's size. A reaction's values are those of the site where its path was followed, and its product may lie lower at another. A table of the fastest reaction's rates takes each method's own fastest at each temperature. A star marks what is bound to the surface, and ·H a molecule or ligand that has taken up a hydrogen.", "rates": {"about": "Rates are by transition-state theory, from each named method's energies on r²SCAN+rVV10's structures, with a value for each temperature. The spread is the range of the methods' logarithms. rev-vdW-DF2 and optB88-vdW are close kin, so their agreement shows little. Gases are ideal, with their translation, rigid rotation, symmetry number and spin. Calculated vibrations are r²SCAN+rVV10's harmonic ones, of the whole molecule and of the surface's light atoms that it engages. A small imaginary one counts as real, and any under 50 cm⁻¹ is raised to that. Estimated vibrations come from a rule of ours, which turns a gas's rigid motions into soft vibrations and is fitted to calculated ones, so their prefactors are only typical ones. On 919 calculated states, most of them outside that fit, it misses the free energy's thermal part by 12% on average (about 13-fold in a rate at 280 °C), and by far more with bulky ligands, so it's shifted to match a like calculated state where there is one. Every site is taken to cover 0.2 nm², to match the calculated one, to ignore its neighbours and to trap each molecule that strikes it while it's empty. Desorption follows from that by detailed balance. “At once” marks a constant over kT/h, about 10¹³ s⁻¹, where this theory fails and no spread is given. A reaction's rate is how fast an unreacted site is converted for good, if that were its only reaction. A product can fall back until its by-product leaves, or until a further step uses it up, which is assumed to take a second. Only the time that a site spends unreacted is counted, so a rate can exceed that step's. An H atom that splits off an arriving molecule on a metal is assumed not to return. The rate includes the wait for a molecule, so it can't exceed the collisions, and methods that all reach that limit may still differ on the barrier. Tunnelling, other conformers and a weakly bound molecule's free gliding are left out, so the spread isn't the whole error. These are single steps on an ideal face, and not rates of growth.", "celsius": [150, 250, 350], "pressures_Pa": {"precursor": 10, "co-reactant": 100}}, "surfaces": {"Mo(110)": {"is": "bare Mo(110)", "work_function_eV": {"r²SCAN+rVV10": 4.74}}, "InGaZnO₄": {"is": "amorphous InGaZnO₄ with 6.9 OH per nm²", "note": "This is one patch of 1.2 nm² of one glass, whose sites differ from each other and from other patches'.", "slab's_band_edges_from_the_vacuum_eV": {"r²SCAN+rVV10": {"highest_filled": -5.87, "lowest_empty": -3.96}, "HSE06-D3(BJ)": {"highest_filled": -6.7, "lowest_empty": -3.64}}}}, "precursor_on_the_clean_surfaces": {"InGaZnO₄": {"cell": "1.16 nm², 105 atoms before the gas, 1×1 k-points and 540 eV", "doubts": ["Some of these results are doubtful; see the notes after them."], "whole_molecule": {"held_by": "no bond or hydrogen bond, going by distances", "shortest_distances_Å": {"its Mo to the face's H": 2.84}, "bader_charge_of_the_bound_molecule_e": 0.22, "binding_energy_eV": {"r²SCAN+rVV10": -1.35, "rev-vdW-DF2": -1.25, "optB88-vdW": -1.6, "HSE06-D3(BJ)": -1.4, "spread": "0.35 eV (26%)"}, "vibrations": "calculated", "desorption": {"log10_prefactor_per_second_at_250_C": 18.2, "log10_rate_constant_per_second": {"r²SCAN+rVV10": [3.6, 6.4, 8.3], "rev-vdW-DF2": [4.8, 7.4, 9.1], "optB88-vdW": [0.6, 4.0, 6.2], "HSE06-D3(BJ)": [3.0, 6.0, 7.9], "spread": [4.2, 2.9]}}}, "fastest_reaction_by_r²SCAN+rVV10_at_250_C": {"equation": "Mo(PhEt)₂ → Mo(PhEt)* + PhEt", "doubts": ["Some of these results are doubtful; see the notes after them."], "sort": "loss of its PhEt to the gas", "lengths_at_its_top_Å": {"Mo–C, parting": 2.37, "Mo–O, forming": 2.23}, "reaction_energy_with_the_by_product_in_the_gas_eV": {"r²SCAN+rVV10": -0.09, "rev-vdW-DF2": -0.17, "optB88-vdW": -0.44, "HSE06-D3(BJ)": 0.08, "spread": "0.52 eV"}, "the_same_with_the_product_settled_to_a_lower_form_which_the_rates_do_not_use_eV": {"r²SCAN+rVV10": -0.21, "rev-vdW-DF2": -0.27, "optB88-vdW": -0.59, "HSE06-D3(BJ)": -0.05, "spread": "0.54 eV (257%)"}, "desorption_barrier_of_the_by_product_eV": {"r²SCAN+rVV10": 0.6, "rev-vdW-DF2": 0.51, "optB88-vdW": 0.71, "HSE06-D3(BJ)": 0.66, "spread": "0.20 eV (33%)"}, "vibrations": "calculated", "log10_prefactor_per_second_at_250_C": 13.2, "notes_on_the_results": {"doubts": ["Another proposed path, which might be lower, came to nothing in DFT.", "On its path the molecule comes near its periodic image, so the values include that contact."]}}, "other_reactions": [{"equation": "Mo(PhEt)₂ → MoC₈H₁₀(H)* + C₈H₁₀*, with what it took from the face in brackets, in which further bonds part too", "doubts": ["Some of these results are doubtful; see the notes after them."], "r²SCAN+rVV10": {"reaction_energy_eV": -0.74}, "notes_on_the_results": {"doubts": ["No path was found.", "Bonds other than its own changed too, and the energies include that.", "On its path the molecule comes near its periodic image, so the values include that contact.", "Its reaction energy is that of a lower form of the product, to which no way was calculated."]}}], "notes_on_the_results": {"doubts": ["In r²SCAN+rVV10 the bound molecule closes the slab's gap, so part of an electron has probably moved between them, and the binding may depend more than usual on the cell and the functional."]}}}, "co_reactant_on_the_clean_surface": {"Mo(110)": {"cell": "1.12 nm², 64 atoms before the gas, 3×3 k-points and 510 eV", "whole_molecule": {"held_by": "2 bonds between its H and the face's Mo", "shortest_distances_Å": {"its H to the face's Mo": 1.88}, "its_most_stretched_bond": "H–H, by 17%", "bader_charge_of_the_bound_molecule_e": -0.17, "binding_energy_eV": {"r²SCAN+rVV10": -0.5, "rev-vdW-DF2": -0.4, "optB88-vdW": -0.35, "spread": "0.15 eV (30%)"}, "vibrations": "calculated", "desorption": {"log10_prefactor_per_second_at_250_C": 14.5, "log10_rate_constant_per_second": {"r²SCAN+rVV10": [9.2, 10.2, 10.9], "rev-vdW-DF2": [10.3, 11.1, 11.7], "optB88-vdW": [10.9, 11.6, 12.1], "spread": [1.7, 1.4, 1.2]}}}, "fastest_reaction_by_r²SCAN+rVV10_at_250_C": {"equation": "H₂ → H* + H*", "sort": "scission of its H–H bond", "lengths_at_its_top_Å": {"H–H, parting": 1.06}, "bader_charge_of_the_gas's_atoms_at_its_end_e": -0.98, "barrier_eV": {"r²SCAN+rVV10": 0.05, "rev-vdW-DF2": 0.07, "optB88-vdW": 0.08, "spread": "0.03 eV"}, "top_eV": {"r²SCAN+rVV10": -0.45, "rev-vdW-DF2": -0.34, "optB88-vdW": -0.27, "spread": "0.18 eV (40%)"}, "reaction_energy_eV": {"r²SCAN+rVV10": -1.62, "rev-vdW-DF2": -1.41, "optB88-vdW": -1.33, "spread": "0.29 eV (18%)"}, "vibrations": "calculated"}, "log10_rate_of_the_fastest_reaction_per_site_per_second": {"r²SCAN+rVV10": [6.3, 6.2, 6.2], "rev-vdW-DF2": [6.3, 6.2, 6.1], "optB88-vdW": [6.2, 6.2, 6.1], "spread": [0.1, 0.0, 0.1]}}}, "comparison": {"about": "These are calculated steps on ideal slabs, and no forecast of whether or where a film grows, even where the methods agree. A rule that we built on such steps called 22 of 50 published cases of selective deposition rightly (44%), where always saying “no selectivity” gets 25. What follows comes from the same states as the rates above. The precursor's uptake is how often an empty site gains it for at least a second. Where the bound molecule stays that long, every collision is assumed to count, less any that a calculated saddle before that state turns back. Otherwise it's the collisions times the chance of its likeliest reaction that leaves its central atom there. It has a range where a product can fall back or carry that atom off, or where the whole molecule, if it ignored its neighbours, would fill most sites but leaves within a second, as the further step that uses that state up takes a second or no time. Where r²SCAN+rVV10 has a by-product leave within that second, its calculated exit is the further step, and gives no range.", "log10_of_the_precursor's_uptake_on_Mo(110)_over_that_on_InGaZnO₄": {"r²SCAN+rVV10": ["0.0 to 8.0"], "rev-vdW-DF2": [9.9, 9.0, 8.3], "optB88-vdW": ["0.0 to 4.4", "0.0 to 4.5"]}, "at_250_C": "By r²SCAN+rVV10, on Mo(110) the precursor binds by 4.0 eV and stays, and is assumed to be taken up at every collision, which is an upper limit, as any barrier on its way in is left out. On Mo(110) its bound state already has a bond far longer than in the gas, and so is partly reacted. On InGaZnO₄ the precursor is taken up by reacting (Mo(PhEt)₂ → Mo(PhEt)* + PhEt), at about 10^-3 s⁻¹. On InGaZnO₄ that reaction may have an easier way than the one that is given, so the rate may be too low. On InGaZnO₄ a reaction whose path wasn't found could be faster. Its calculated uptake is at least tenfold faster on Mo(110) by r²SCAN+rVV10 and rev-vdW-DF2, but left undecided between the two by optB88-vdW."}, "run_times": {"about": "Measured hours of all the calculations that this pair draws on, most of which other records share. A card is a GPU.", "programs": ["dft", "dft", "PET-MAD-S 1.6.0", "simple-dftd3 1.7"], "r²SCAN+rVV10": {"core_hours": 1120.71}, "rev-vdW-DF2": {"core_hours": 48.2}, "optB88-vdW": {"core_hours": 47.26}, "HSE06-D3(BJ)": {"core_hours": 31.97}, "searches, and other runs": {"core_hours": 221.67, "card_hours": 0.12}}}